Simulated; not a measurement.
{"formula": "TeI", "space_group": "C2/m", "property": "Bader charges", "method": {"name": "r²SCAN+rVV10, with Bader's analysis of the density", "program": "our DFT code", "known_error": "In our tests on over 100 crystals, our DFT code's and VASP's mean charges of an element differed by 0.01 e in the median, and by about 0.3 e at most, in perchlorates, where our DFT code's match a calculation with all the electrons."}, "notes": ["Sites are numbered by element in the order of the structure's list, and are given only where an element's atoms differ by 0.05 e or more.", "A Bader charge is not an oxidation state: in a salt it's usually smaller, and in an alloy it also counts how the atoms share the space.", "Our own script averages the atoms' charges, and gives any maximum of the density on a bond between two like atoms of a non-metal or metalloid to those atoms.", "The values leave out spin–orbit coupling.", "The remaining notes are on the crystal's structure and ground state.", "With spin–orbit coupling a gap in r²SCAN+rVV10 is usually too narrow, so it needn't be nearer the real one than the gap without."], "caution": "The crystal's structure or ground state is in some doubt; see the notes after the results.", "structure": {"cell": {"a": 15.622, "b": 4.199, "c": 12.144, "beta": 128.93}, "sites": [["Te", "4i", 0.0813, 0, 0.3433], ["Te", "4i", 0.302, 0, 0.6833], ["I", "4i", 0.1049, 0, 0.9403], ["I", "4i", 0.3431, 0, 0.3122]], "relaxed_in": "r²SCAN+rVV10", "starting_structure": "a measured one from the Crystallography Open Database"}, "values": {"mean_charges_e": {"Te": 0.25, "I": -0.25}, "charges_of_unlike_sites_e": {"I1": -0.2, "I2": -0.31}, "mean_basin_volumes_Å3": {"Te": 32.7, "I": 44.8}}, "ground_state": {"method": "r²SCAN+rVV10", "program": "our DFT code", "energy_above_hull_meV_per_atom": 0, "magnetic_order": "none"}, "notes_on_the_results": {"notes": ["The remaining notes are on the crystal's structure and ground state.", "At its size, the gap in r²SCAN+rVV10 is typically 20 to 40% too narrow, by our tests, and can be under half the real one."]}, "run_times": {"this_property": ["Our DFT code, r²SCAN+rVV10 single point with Bader charges (8 atoms, 120 k-points): 27 s on 4 vCPUs (AMD EPYC)."]}}